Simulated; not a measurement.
{"formula": "Cr5Pt3", "space_group": "Cmmm", "property": "plasma frequency and Fermi velocity", "method": {"name": "r²SCAN", "program": "The DFT code and BoltzTraP2 26.3.1", "known_error": "In our tests on 28 metals, its plasma frequencies missed the measured ones by 13% in the median and were mostly too high, most of all in the magnets Fe and FeSn, at 1.7 and 2.6 times the measured."}, "notes": ["BoltzTraP2 interpolated the bands from 1884 irreducible k-points. The sums over the Fermi surface are at 300 K, without spin–orbit coupling. The plasma frequency is Drude's, unscreened. All electrons are taken to have one mean free path λ, which isn't calculated. Correlations that make electrons heavier are left out.", "These are the figures of the magnetic order that is given, and can change much with that order.", "The remaining notes are on the crystal's structure and ground state.", "r²SCAN puts the magnetic metals Cr, Fe and Co too low in energy beside many of their compounds, so one that has been made can seem unstable, most of all where that element is among its competing phases.", "r²SCAN can give a metal moments that are too large, or that the real one lacks, and can choose the wrong order.", "r²SCAN's large moments on Cr made several metals' volumes over 5% too large in our tests."], "values": {"plasma_frequency_eV": 4.04, "rms_fermi_velocity_1e5_m_per_s": 4.21, "resistivity_times_mean_free_path_1e-16_ohm_m2": 13.8, "lowest_plasma_frequency_eV": 3.91, "highest_plasma_frequency_eV": 4.2, "resistivity_times_mean_free_path_along_best_axis_1e-16_ohm_m2": 13.1, "resistivity_times_mean_free_path_along_worst_axis_1e-16_ohm_m2": 14.5, "spin_polarisation_of_current_percent": 8}, "structure": {"cell": {"a": 7.563, "b": 7.728, "c": 3.925}, "sites": [["Cr", "2a", 0, 0, 0], ["Cr", "4e", 0.25, 0.25, 0], ["Cr", "4j", 0, 0.2618, 0.5], ["Pt", "2b", 0.5, 0, 0], ["Pt", "4h", 0.2382, 0, 0.5]], "relaxed_in": "r²SCAN", "starting_structure": "a calculated one from the Alexandria database"}, "ground_state": {"method": "r²SCAN", "program": "dft", "energy_above_hull_meV_per_atom": 23, "magnetic_order": "ferrimagnetic"}, "notes_on_the_results": {"notes": ["The plasma frequency is 4.20 eV along c, 4.01 along a and 3.91 along b, with a root mean square of 4.04.", "The resistivity times λ is 13.1 × 10⁻¹⁶ Ω m² along c, 13.9 along a and 14.5 along b, with a harmonic mean of 13.8.", "The mean plasma frequency is 2.97 eV for the majority spin and 2.74 eV for the minority spin, which add in squares. In these sums the two spins have 0.28 and 0.22 states per eV and atom, with root-mean-square velocities of 4.13 and 4.30 × 10⁵ m/s. With one relaxation time, the current's spin polarisation is 8%, in favour of the majority spin."]}, "run_times": {"this_property": ["r²SCAN single point with band energies, 10 runs (8 atoms, 800 k-points, spin-polarised): from 16 s (bands at 113 k-points) to 31 s (bands at 320 k-points) on 16 vCPUs (AMD EPYC), summing to 4.0 min.", "BoltzTraP2, band interpolation and Boltzmann transport, 4 runs (8 atoms, 13 bands): from 7 s (113 irreducible k-points) to 27 s (1,884 irreducible k-points) on 4 vCPUs (AMD EPYC), summing to 55 s.", "Together these used 68 vCPU-minutes."]}}